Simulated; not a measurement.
{"material": "amorphous Ge₄₆As₁₈Se₃₆", "nominal_atomic_percent": {"As": 18.0, "Ge": 46.0, "Se": 36.0}, "how_its_cells_were_made": "A learned potential (a NEP) cooled 6 melts of about 100 atoms (starting temperature 1200 K) at 0.7 K/ps, under 0.3 GPa, and another, PET-MAD, annealed them. VASP, in r²SCAN+rVV10 without spin, then relaxed each glass's atoms and volume at 0 K. The melts were cooled under a load, which was chosen to bring six trial glasses near their measured densities. So fast a quench leaves more disorder than a real glass has, and the composition may really crystallise or unmix.", "cell": "Number 4 of 6. One cell's values scatter about the glass's.", "atoms_in_the_cell": {"As": 18, "Ge": 46, "Se": 36}, "structure": {"method": "A learned potential's quench, last relaxed in r²SCAN+rVV10 by our DFT code.", "cubic_cell_side_angstrom": 13.883, "positions_angstrom": {"As": [[9.45, 3.97, 8.27], [7.34, 4.59, 9.37], [1.29, 8.43, 2.09], [12.67, 6.43, 6.79], [2.17, 6.34, 1.19], [12.92, 3.36, 0.38], [1.31, 8.88, 8.65], [0.57, 6.49, 8.59], [4.22, 5.06, 11.76], [7.77, 9.64, 2.74], [5.65, 3.99, 5.8], [11.79, 8.72, 6.76], [6.18, 9.78, 6.7], [0.42, 6.15, 11.76], [9.86, 13.17, 13.41], [5.83, 4.54, 13.5], [11.34, 3.54, 2.24], [1.83, 9.16, 6.18]], "Ge": [[12.52, 13.71, 8.98], [8.75, 13.28, 11.27], [2.24, 2.65, 6.27], [10.87, 11.03, 13.0], [6.1, 2.02, 13.55], [9.56, 8.63, 7.82], [0.99, 2.72, 2.0], [6.25, 2.31, 9.46], [2.66, 6.71, 12.68], [6.2, 10.6, 4.38], [8.58, 9.0, 11.27], [7.58, 7.77, 6.46], [6.31, 5.76, 7.4], [2.51, 0.1, 9.04], [13.03, 10.03, 8.47], [5.21, 12.74, 11.21], [10.38, 1.84, 5.76], [12.01, 0.64, 12.84], [5.33, 9.21, 12.74], [3.81, 2.09, 9.62], [2.83, 3.08, 11.73], [0.5, 9.99, 0.27], [7.32, 5.43, 2.78], [12.28, 10.61, 10.93], [3.33, 9.78, 1.82], [7.97, 7.51, 4.0], [9.13, 1.55, 7.88], [11.78, 9.47, 4.16], [7.6, 3.58, 4.32], [6.75, 0.86, 11.41], [10.29, 0.51, 9.73], [1.73, 12.2, 5.96], [1.16, 6.76, 6.25], [4.17, 8.43, 6.5], [9.09, 12.74, 5.46], [4.28, 5.31, 4.24], [7.31, 1.34, 3.07], [13.82, 5.64, 0.22], [0.35, 1.56, 9.4], [13.48, 12.17, 7.34], [8.09, 11.17, 10.15], [12.81, 1.98, 5.46], [5.0, 4.5, 2.0], [0.29, 0.03, 4.64], [4.34, 0.67, 0.87], [10.72, 5.91, 1.97]], "Se": [[10.02, 7.62, 9.93], [10.39, 7.11, 4.08], [5.24, 8.43, 1.1], [8.16, 2.04, 0.84], [9.45, 11.0, 8.18], [2.33, 11.51, 0.52], [3.2, 8.89, 11.81], [6.84, 1.07, 7.5], [12.21, 7.3, 0.81], [0.64, 3.81, 11.12], [6.74, 12.85, 4.73], [4.49, 7.65, 4.24], [2.85, 12.67, 11.06], [13.85, 3.04, 7.36], [5.99, 11.46, 13.14], [13.31, 12.83, 11.12], [6.68, 7.66, 11.53], [2.31, 1.7, 13.65], [12.43, 11.18, 0.94], [9.66, 10.79, 3.84], [1.97, 4.88, 4.87], [3.64, 13.1, 7.11], [4.59, 2.23, 2.78], [0.06, 9.21, 11.94], [9.54, 4.19, 5.75], [12.92, 3.93, 4.03], [12.32, 12.26, 5.21], [0.19, 0.37, 2.3], [3.22, 3.84, 8.16], [9.48, 9.16, 13.44], [3.99, 11.15, 3.65], [8.65, 5.86, 0.84], [11.05, 2.23, 11.18], [5.86, 11.34, 9.4], [4.41, 6.92, 8.31], [9.85, 0.71, 3.76]]}}, "density": {"method": "The volume that VASP's r²SCAN+rVV10 gave after the learned potential's quench.", "known_error": "It was about 4% under the measured density in 32 chalcogenide glasses and films.", "g_per_cm3": 4.67}, "thermal_conductivity": {"method": "Calculated by the harmonic theory of Allen and Feldman, in r²SCAN+rVV10 without spin, by our plane-wave PAW DFT code. That relaxed the cell's atoms again at its volume, to 0.003 eV/Å, and found its force constants by perturbation theory, at 300 eV and Γ. They were interpolated to 4×4×4 wavevectors, with the long-ranged forces of the Born charges. A mode's diffusivity sums its couplings to the others by the heat flux, and we gave that sum's delta function a Gaussian's standard deviation of 0.46 meV, which is four spacings of the lower half of the modes. The modes have Bose–Einstein statistics, and the structure is frozen at every temperature. Anharmonicity, the long free paths of sound waves, any electrons' heat and a film's interfaces are left out.", "known_error": "It usually reads low, and it failed its check on changes. For about 35 chalcogenide glasses and films at room temperature, it gave a median of about 0.75 of the measured value, and 0.6 to 1.15 for eight in ten. Most bulk selenides read about 0.7, as did Ge₂Sb₂Te₅, the best-measured film, while one laboratory's films and two Te-rich glasses mostly read high. It followed the changes among bulk Ge–Ga–Se glasses, but among like tellurides it did worse than assuming none. Other temperatures are unchecked, and many such glasses soften or crystallise below 600 K.", "at_300_k_w_per_m_k": 0.192, "along_x_y_and_z_at_300_k_w_per_m_k": [0.218, 0.191, 0.167], "by_temperature_w_per_m_k": {"100 K": 0.168, "150 K": 0.182, "200 K": 0.187, "250 K": 0.19, "300 K": 0.192, "400 K": 0.194, "500 K": 0.195, "600 K": 0.195}}, "dielectric_response": {"method": "Perturbation theory in r²SCAN+rVV10 by our DFT code, on one shifted k-point, with the ions' part from the harmonic modes at Γ. One soft mode can dominate that part in a cell.", "known_error": "These weren't checked against measurements, and defect levels in a quenched cell's gap can inflate them. In 99 chalcogenide cells the electronic constant was a median 6% above that of a method in VASP, and the static one 9%. In this cell, the program warned that the k-points may be too few for this response.", "electronic_dielectric_constant": 12.7, "static_dielectric_constant": 20.7, "mean_born_charges_e": {"As": -0.27, "Ge": 1.51, "Se": -1.8}}, "run_times": ["r²SCAN+rVV10 relaxation, perturbation theory with a field and Allen–Feldman sums in our DFT code (100 atoms): 1,196 s on 16 vCPUs (AMD EPYC)."]}